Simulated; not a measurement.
{"formula": "AgAu3In", "space_group": "P2_1/m", "property": "orbital make-up of the electronic states", "method": {"name": "r²SCAN, with Löwdin's projections of the states", "program": "our DFT code", "known_error": "In our tests on 61 crystals, our DFT code and VASP agreed within 0.05 eV on a centre and 1 point on a share nine times in ten, but another choice of orbitals often changes a share by 10 to 60% of itself, and typically moves a centre by 0.1 eV, or by 0.3 for an early metal's d and 0.7 for a metal's p."}, "notes": ["Our DFT code projects the states on free atoms' orbitals, made orthogonal by Löwdin's method, and our own script averages over energy, so counts and shares are approximate.", "A shell's centre is the mean energy of the middle 80% of its filled states, over all its element's atoms, and its marks are the means around their 10% and 90% points. Its count includes its share of the bonds, so a formally empty shell has one too.", "Energies are from the Fermi level, and states are counted down to −12 eV, or −17 for In 5s and In 5p. A shell may have gaps between its marks, so its centre is a mean and needn't be a level. Weight in a distant band can pull a mark far out, and the centre too.", "Densities of states are of both spins, and are converged to about 5%, except beside narrow peaks and in dips. Those at the Fermi level are averaged over about 0.1 eV, so beside a steep edge they take in its tail.", "These states are calculated without spin–orbit coupling, which would split Au 5d and In 5p."], "caution": "Some of these results are doubtful; see the notes after them.", "structure": {"cell": {"a": 5.138, "b": 4.882, "c": 7.725, "beta": 109.64}, "sites": [["Ag", "2e", 0.2415, 0.25, 0.1835], ["Au", "2e", 0.0554, 0.25, 0.7882], ["Au", "2e", 0.4516, 0.25, 0.5897], ["Au", "2e", 0.6563, 0.25, 0.9897], ["In", "2e", 0.8324, 0.25, 0.3816]], "relaxed_in": "r²SCAN", "starting_structure": "a calculated one from the Alexandria database"}, "values": {"filled_shells": {"Ag 4d": {"electrons_per_atom": 9.8, "centre_eV": -4.78, "lower_mark_eV": -6.3, "upper_mark_eV": -3.2}, "Au 5d": {"electrons_per_atom": 9.7, "centre_eV": -4.58, "lower_mark_eV": -6.3, "upper_mark_eV": -2.9}, "In 5s": {"electrons_per_atom": 1.3, "centre_eV": -6.2, "lower_mark_eV": -9.4, "upper_mark_eV": -0.9}, "In 5p": {"electrons_per_atom": 2.4, "centre_eV": -4.19, "lower_mark_eV": -7.7, "upper_mark_eV": -0.7}}, "states_at_the_fermi_level_per_eV_per_atom": 0.28, "mean_states_per_eV_per_atom_in_ranges_from_the_fermi_level": {"−1.5 to 0 eV": 0.29, "−0.3 to 0 eV": 0.28, "0 to 0.3 eV": 0.28, "0 to 1.5 eV": 0.27}, "shares_at_the_fermi_level_percent": {"In 5p": 25, "Au 5d": 16, "In 5s": 10, "Ag 4d": 3, "the rest": 46}, "states_at_the_fermi_level_per_eV_per_atom_of_its_element": {"Ag 4d": 0.049, "Au 5d": 0.077, "In 5s": 0.14, "In 5p": 0.35}}, "ground_state": {"method": "r²SCAN", "program": "our DFT code", "energy_above_hull_meV_per_atom": 40, "magnetic_order": "none"}, "notes_on_the_results": {"notes": ["Within 1.5 eV of the Fermi level the density of states, per eV and atom and averaged over about 0.1 eV, is highest (0.32) at the lower end of that range. Within 1.5 eV of the Fermi level it is lowest (0.24) at the upper end of that range.", "The rest of the states lies in shells that aren't named, such as most elements' outer s, or in no orbital, as between the atoms. At the Fermi level it is so large that the named shells are a poor description. Most metals' empty p shells aren't projected on, so their neighbours' counts and shares take in part of that weight."]}, "run_times": {"this_property": ["Our DFT code, r²SCAN single point with density of states (10 atoms, 280 k-points, 1,764-point k-mesh for the density of states): 27 s on 16 vCPUs (AMD EPYC)."]}}